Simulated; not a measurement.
{"formula": "Ta4FeGa", "space_group": "P4/mcc", "property": "altermagnetism and spin splitting", "method": {"name": "r²SCAN", "program": "dft", "known_error": "Its classing of a given order agreed with a second analysis for all 137 antiferromagnets in our tests, so it is as sure as the calculated order and structure."}, "notes": ["The values leave out spin–orbit coupling.", "The remaining notes are on the crystal's structure and ground state.", "r²SCAN puts the magnetic metals Cr, Fe and Co too low in energy beside many of their compounds, so one that has been made can seem unstable, most of all where that element is among its competing phases.", "r²SCAN can give a metal moments that are too large, or that the real one lacks, and can choose the wrong order."], "structure": {"cell": {"a": 6.273, "c": 4.993}, "sites": [["Ta", "8m", 0.1476, 0.3316, 0], ["Fe", "2a", 0, 0, 0.25], ["Ga", "2c", 0.5, 0.5, 0.25]], "relaxed_in": "r²SCAN", "starting_structure": "a calculated one, made by putting other elements into a structure from the Materials Project or the Crystallography Open Database and relaxing it with the learned potential PET-OMat"}, "values": {"is_altermagnet": false, "largest_spin_moment_within_a_sphere_μB": 1.68}, "ground_state": {"method": "r²SCAN", "program": "dft", "energy_above_hull_meV_per_atom": 25, "magnetic_order": "antiferromagnetic"}, "notes_on_the_results": {"notes": ["In the calculated order, spins are parallel out to 4.99 Å, and opposed in all of the Fe–Fe pairs at 6.27 Å and in all at 6.75 Å. The real crystal's pattern can be another.", "It isn't an altermagnet, since a translation takes one spin's atoms to the other's, which makes the two spins' bands the same at every k-point. None of the orders that were searched is one."]}}